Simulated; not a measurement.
{"formula": "RbKFe2Br8", "space_group": "P-1", "property": "magnetic ordering temperature, exchange couplings and magnons", "method": {"name": "r²SCAN+U+rVV10 (U = 2.5 eV on Fe) fit to collinear orders' energies, with a classical Monte Carlo", "program": "The DFT code and UppASD 6.0.2", "known_error": "On oxides and fluorides with a U it was mostly too low, and came within a quarter of the measured ordering temperature for 7 of 9 in our first test but only 1 of 11 in a second, where it gave 0.1 to 2 times the measured one, and it was far too high for a ferromagnetic iodide."}, "notes": ["The couplings are from the energies of collinear orders, with the relaxed crystal held. 19 runs were made, in cells of up to 48 atoms. The k-meshes have 8 to 12 points.", "The magnons are from linear spin-wave theory without anisotropy.", "The Curie–Weiss temperature is much rougher than an ordering temperature, and can have the wrong sign where couplings compete.", "A coupling's neighbours are the number of such pairs that an atom of its first site has, on average.", "With the same couplings, quantum spins S would have mean-field and Curie–Weiss temperatures (S + 1)/S times as large as these classical ones.", "With a U the couplings and magnons may still be too strong. Classical spins order too low, which can hide that in the temperature.", "The remaining notes are on the crystal's structure and ground state.", "In our tests on five chlorides and bromides, the gap in r²SCAN with a U was up to 1.5 eV too narrow.", "r²SCAN+U+rVV10 can choose the wrong magnetic order, or give one to a crystal that really has none."], "structure": {"cell": {"a": 6.239, "b": 6.582, "c": 11.13, "alpha": 89.71, "beta": 88.99, "gamma": 70.86}, "sites": [["Rb", "1a", 0, 0, 0], ["K", "1b", 0, 0, 0.5], ["Fe", "2i", 0.4767, 0.4191, 0.2543], ["Br", "2i", 0.1334, 0.6256, 0.7456], ["Br", "2i", 0.2662, 0.7895, 0.2553], ["Br", "2i", 0.4026, 0.2606, 0.4329], ["Br", "2i", 0.4101, 0.2627, 0.075]], "relaxed_in": "r²SCAN+U+rVV10 (U = 2.5 eV on Fe)", "starting_structure": "a calculated one from the Alexandria database"}, "values": {"neel_temperature_K": 30, "mean_field_temperature_K": 40, "curie_weiss_temperature_K": -23, "model_keeps_the_order": true, "magnon_bandwidth_meV": 4.9, "fastest_magnon_speed_km_per_s": 2.3, "slowest_magnon_speed_km_per_s": 1.6, "mean_spins_with_what_they_induce_μB": {"Fe": 5.0}, "chief_couplings": [{"pair": "Fe–Fe", "distance_Å": 5.61, "neighbours": 1, "spins": "parallel", "J_meV": 0.46}, {"pair": "Fe–Fe", "distance_Å": 5.77, "neighbours": 1, "spins": "parallel", "J_meV": 0.46}, {"pair": "Fe–Fe", "distance_Å": 6.24, "neighbours": 2, "spins": "parallel", "J_meV": 0.72}, {"pair": "Fe–Fe", "distance_Å": 6.58, "neighbours": 2, "spins": "opposed", "J_meV": -0.44}, {"pair": "Fe–Fe", "distance_Å": 7.44, "neighbours": 2, "spins": "opposed", "J_meV": -1.09}, {"pair": "Fe–Fe", "distance_Å": 7.69, "neighbours": 1, "spins": "opposed", "J_meV": -2.71}, {"pair": "Fe–Fe", "distance_Å": 7.82, "neighbours": 1, "spins": "parallel", "J_meV": -0.08}, {"pair": "Fe–Fe", "distance_Å": 7.86, "neighbours": 1, "spins": "opposed", "J_meV": -2.17}, {"pair": "Fe–Fe", "distance_Å": 8.09, "neighbours": 1, "spins": "parallel", "J_meV": -0.05}, {"pair": "Fe–Fe", "distance_Å": 8.97, "neighbours": 2, "spins": "opposed", "J_meV": -0.11}]}, "ground_state": {"method": "r²SCAN+U+rVV10", "program": "dft", "energy_above_hull_meV_per_atom": 31, "magnetic_order": "antiferromagnetic"}, "notes_on_the_results": {"notes": ["They are fitted to E = −Σ J e·e over pairs of unit vectors, so a positive J favours parallel spins. There are 11 couplings, out to 9.0 Å, which take in those of longer bonds. The fit has no separate term for 2 bonds within that reach, the shortest at 8.89 Å, so their couplings are either missing or taken in by others. The fit misses the energies by 0.01 meV per spin, where those energies span 9.4 meV per spin.", "All of one atom's couplings add up to: Fe +10.4 meV. In such a sum each counts as positive where it favours this order. In the model, parallel spins lie 8.2 meV per spin above this order, with the structure held.", "In the model this order is stable against every small turn, so no spiral, canting or other order lies lower.", "The remaining notes are on the crystal's structure and ground state.", "The crystal's relaxation began in space group C2/m with 12 atoms in the primitive cell, and didn't keep that symmetry."]}, "run_times": {"this_property": ["r²SCAN+U+rVV10 single point, 19 runs (spin-polarised): from 9 s (24 atoms, 12 k-points) to 55 s (48 atoms, 8 k-points) on 16 vCPUs, summing to 9.1 min.", "UppASD, classical Heisenberg Monte Carlo temperature scan with the model's ground state and spin waves (4 spins and 28 couplings per cell, supercells of some thousands of spins): 20 s on 16 vCPUs (AMD EPYC).", "Together these used 2.5 vCPU-hours."]}}